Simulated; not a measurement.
{"formula": "KBe2ScCl8", "space_group": "R-3", "property": "relaxed structure and formation energy", "method": {"name": "r²SCAN+rVV10", "program": "dft"}, "notes": ["The hull is built from a list of measured and predicted phases of these elements, in the same method. Most of those were relaxed by a learned potential and then loosely by DFT, which in a few left the potential's cell as it was.", "In our tests the cohesive energies of 22 transition metals missed by 0.4 eV per atom on average, and a compound carries its elements' errors in proportion.", "A label such as Cl1 counts that element's sites, in the structure's order.", "The formation energy is relative to bcc K, hcp Be, hcp Sc (ferromagnetic in r²SCAN+rVV10, unlike the real metal; the moments lower that metal by about 40 meV per Sc atom) and Cl₂ molecules.", "Our list of phases has no other structure of this formula, so none was compared.", "The gap of a halide in r²SCAN+rVV10 is typically 25 to 35% too narrow, by our tests."], "structure": {"cell": {"a": 5.987, "c": 26.21}, "sites": [["K", "3a", 0, 0, 0], ["Be", "6c", 0, 0, 0.2497], ["Sc", "3b", 0, 0, 0.5], ["Cl", "6c", 0, 0, 0.3233], ["Cl", "18f", 0.0089, 0.3434, 0.8891]], "relaxed_in": "r²SCAN+rVV10", "before_relaxation": {"source": "a calculated one from the Alexandria database", "space_group": "R-3", "cell": {"a": 6.08, "c": 28.871}, "sites": [["K", "3a", 0, 0, 0], ["Be", "6c", 0, 0, 0.2425], ["Sc", "3b", 0, 0, 0.5], ["Cl", "6c", 0, 0, 0.3102], ["Cl", "18f", 0.0084, 0.3517, 0.8849]]}}, "values": {"formation_energy_eV_per_atom": -2.055, "energy_above_hull_meV_per_atom": 38, "cohesive_energy_eV_per_atom": 4.01, "band_gap_eV": 3.23, "gap_is_direct": false, "least_direct_gap_eV": 3.26, "density_g_per_cm3": 2.36, "volume_Å3_per_atom": 22.6, "magnetic_order": "none", "dimensions_of_bonding": 3, "is_polar": false, "nearest_neighbours_Å": {"Be–Cl": 1.93, "Sc–Cl": 2.49, "K–Cl": 3.47}, "neighbours": {"K": "12 Cl (6 at 3.47 and 6 at 3.54 Å) [KCl₁₂ cuboctahedron]", "Be": "4 Cl (1 at 1.93 and 3 at 2.07 Å) [BeCl₄ tetrahedron]", "Sc": "6 Cl at 2.49 Å [ScCl₆ octahedron]", "Cl1": "1 Be at 1.93 Å and 3 K at 3.47 Å", "Cl2": "1 Be at 2.07 Å, 1 Sc at 2.49 Å and 1 K at 3.54 Å"}, "lowest_mixture_of_other_formulas": [{"formula": "BeCl2", "space_group": "I4_1/acd", "share_of_atoms": 0.375, "formation_energy_eV_per_atom": -1.707, "structure_is_from": "the Materials Project"}, {"formula": "ScCl3", "space_group": "R-3", "share_of_atoms": 0.333, "formation_energy_eV_per_atom": -2.51, "structure_is_from": "the Materials Project"}, {"formula": "K2BeCl4", "space_group": "Pnma", "share_of_atoms": 0.292, "formation_energy_eV_per_atom": -2.112, "structure_is_from": "the Materials Project"}], "energy_above_that_mixture_meV_per_atom": 38}, "notes_on_the_results": {"notes": ["DFT reaches this structure both by itself and after a learned potential has taken the relaxation's first steps. No distortion of lower symmetry was looked for, except any that an order of spins or orbitals brings, so the crystal may be unstable against one.", "Through its 4 Cl, Be shares corners with 3 Sc. Through its 6 Cl, Sc shares corners with 6 Be. That count leaves out K.", "No moments survive from a start with parallel spins.", "The band gap is indirect, from a point near k = (0.33, 0.34, 0.18) to the zone-boundary point k = (0, 0.5, 1). The least direct gap lies at a point near k = (0.65, −0.39, 0.77). Here k is in the reciprocal axes of the conventional cell."], "on_the_method": {"known_error": "On compounds with a large volume per atom in our tests, it missed measured formation enthalpies by 0.06 eV per atom and volumes by 1.7% on average. Its competing phases and elements may have used any of our builds. Put on one zero, their energies agreed within 0.13 meV per atom in nine of ten, but about one magnetic run in fifty ended in another state."}}, "run_times": {"relaxation_and_ground_state": ["The learned potential PET-MAD, first guess at the structure, which DFT may not use (12 atoms): 20 s on 4 vCPUs (AMD EPYC).", "r²SCAN+rVV10 single point, 2 runs (12 atoms, 32 k-points, spin-polarised): 12 to 16 s each on 4 vCPUs (Intel Xeon).", "r²SCAN+rVV10 single point (12 atoms, 196 k-points): 7 s on 16 vCPUs (Intel Xeon).", "r²SCAN+rVV10 relaxation, 3 runs (12 atoms): from 8 s (25 k-points, 2 steps) to 17 s (32 k-points, 7 steps) on 4 vCPUs (Intel Xeon), summing to 36 s.", "r²SCAN+rVV10 single point with band energies, 2 runs (12 atoms, 32 k-points, bands at 52 k-points): 9 to 10 s each on 16 vCPUs (Intel Xeon).", "r²SCAN+rVV10 single point with band energies (12 atoms, 32 k-points, bands at 30 k-points): 12 s on 4 vCPUs (Intel Xeon).", "Together these used 13 vCPU-minutes."]}}